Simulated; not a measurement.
{"formula": "LiScP2O7", "space_group": "P2_1", "property": "relaxed structure and formation energy", "method": {"name": "r²SCAN", "program": "dft", "known_error": "On oxides and halides in our tests, it missed measured formation enthalpies by 0.07 eV per atom and volumes by 1% on average. Its competing phases and elements may have used any of our builds. Put on one zero, their energies agreed within 0.13 meV per atom in nine of ten, but about one magnetic run in fifty ended in another state."}, "notes": ["The hull is built from a list of measured and predicted phases of these elements, in the same method. Most of those were relaxed by a learned potential and then loosely by DFT, which in a few left the potential's cell as it was.", "In our tests the cohesive energies of 22 transition metals missed by 0.4 eV per atom on average, and a compound carries its elements' errors in proportion.", "A label such as P1 counts that element's sites, in the structure's order.", "The formation energy is relative to bcc Li, hcp Sc (ferromagnetic in r²SCAN, unlike the real metal; the moments lower that metal by about 40 meV per Sc atom), black P (measured enthalpies usually start from red P or else from white P, which lies higher) and O₂ molecules.", "Our list of phases has no other structure of this formula, so none was compared.", "The gap in r²SCAN is typically 20 to 30% too narrow, by our tests."], "structure": {"cell": {"a": 4.942, "b": 8.392, "c": 7.066, "beta": 109.56}, "sites": [["Li", "2a", 0.1831, 0, 0.1604], ["Sc", "2a", 0.2142, 0.3543, 0.2321], ["P", "2a", 0.2086, 0.0684, 0.5782], ["P", "2a", 0.4044, 0.676, 0.0325], ["O", "2a", 0.0523, 0.5301, 0.3657], ["O", "2a", 0.1377, 0.1522, 0.3765], ["O", "2a", 0.2025, 0.8185, 0.992], ["O", "2a", 0.2419, 0.5192, 0.0145], ["O", "2a", 0.3988, 0.1974, 0.7364], ["O", "2a", 0.3914, 0.9221, 0.5838], ["O", "2a", 0.3966, 0.1762, 0.0912]], "relaxed_in": "r²SCAN", "before_relaxation": {"source": "a measured one from the Crystallography Open Database", "space_group": "P2_1", "cell": {"a": 4.94, "b": 8.393, "c": 7.021, "beta": 109.71}, "sites": [["Li", "2a", 0.196, 0, 0.163], ["Sc", "2a", 0.209, 0.365, 0.232], ["P", "2a", 0.205, 0.075, 0.58], ["P", "2a", 0.408, 0.686, 0.027], ["O", "2a", 0.075, 0.547, 0.385], ["O", "2a", 0.116, 0.166, 0.37], ["O", "2a", 0.194, 0.83, 0.997], ["O", "2a", 0.238, 0.524, 0.004], ["O", "2a", 0.384, 0.224, 0.732], ["O", "2a", 0.388, 0.93, 0.572], ["O", "2a", 0.4, 0.175, 0.099]]}}, "values": {"formation_energy_eV_per_atom": -2.849, "energy_above_hull_meV_per_atom": 0, "cohesive_energy_eV_per_atom": 5.78, "band_gap_eV": 5.54, "gap_is_direct": false, "least_direct_gap_eV": 5.67, "density_g_per_cm3": 2.72, "volume_Å3_per_atom": 12.55, "magnetic_order": "none", "dimensions_of_bonding": 3, "is_polar": true, "nearest_neighbours_Å": {"P–O": 1.5, "Li–O": 1.95, "Sc–O": 2.03}, "neighbours": {"Li": "4 O (1 at 1.95, 1 at 1.97 and 2 at 2.06 Å) [LiO₄, with angles of 85 to 167°]", "Sc": "6 O at 2.03 to 2.16 Å [ScO₆ octahedron, angles 80 to 102°]", "P1 and P2": "4 O at 1.50 to 1.61 Å", "O1 and O6": "1 P at 1.50 to 1.52 Å and 1 Sc at 2.03 to 2.05 Å (P–O–Sc 133 to 141°)", "O2, O3, O4 and O7": "1 P at 1.52 Å, 1 Li at 1.95 to 2.06 Å and 1 Sc at 2.08 to 2.16 Å", "O5": "2 P at 1.61 Å (130° apart)"}, "shortest_distances_of_other_pairs_Å": {"Li–Sc": 3.01}, "lowest_mixture_of_other_formulas": [{"formula": "ScPO4", "space_group": "I4_1/amd", "share_of_atoms": 0.545, "formation_energy_eV_per_atom": -3.164, "structure_is_from": "the Materials Project"}, {"formula": "LiPO3", "space_group": "P2/c", "share_of_atoms": 0.455, "formation_energy_eV_per_atom": -2.458}], "energy_above_that_mixture_meV_per_atom": -6}, "measured": ["Measured at an unlisted temperature: a = 4.940 Å, b = 8.393 Å, c = 7.021 Å and β = 109.71° (Vītiņš et al., Journal of Solid State Electrochemistry 4, 146, 2000; COD 1526902). The relaxed volume is 0.8% larger. In the measured cell, the relaxed fractional coordinates put every atom within 0.16 Å of its measured place.", "Measured: volume 12.46 Å³/atom (diffraction)."], "notes_on_the_results": {"notes": ["DFT reaches this structure both by itself and after a learned potential has taken the relaxation's first steps. No distortion of lower symmetry was looked for, except any that an order of spins or orbitals brings, so the crystal may be unstable against one.", "Through its 4 O, Li shares edges with 2 Sc, and corners with 4 P. Through its 6 O, Sc shares edges with 2 Li, and corners with 6 P. Through its 4 O, P1 shares corners with 1 Li, 3 Sc and 1 P (P–O–P 130°). Through its 4 O, P2 shares corners with 3 Li, 3 Sc and 1 P (P–O–P 130°).", "The relaxed crystal is itself among the listed phases, one from the Materials Project, and the Materials Project or the COD lists a sample in its space group.", "No moments survive from a start with parallel spins.", "The band gap is indirect, from a point near k = (0.05, 0, 0.34) to the zone-boundary point k = (0.5, 0, 0). The least direct gap lies at a point near k = (0.35, 0, 0.09). Here k is in the reciprocal axes of the conventional cell."]}, "run_times": {"relaxation_and_ground_state": ["The learned potential PET-MAD, first guess at the structure, which DFT may not use (22 atoms): 17 s on 4 vCPUs (AMD EPYC).", "r²SCAN single point, 2 runs (22 atoms, 40 k-points, spin-polarised): 30 s each on 4 vCPUs (AMD EPYC).", "r²SCAN single point (22 atoms, 144 k-points): 10 s on 16 vCPUs (AMD EPYC).", "r²SCAN relaxation, 2 runs (22 atoms): 12 s (40 k-points, 6 steps) and 12 s (24 k-points, 8 steps) on 16 vCPUs (AMD EPYC).", "r²SCAN single point with band energies, 2 runs (22 atoms, 40 k-points): 11 s (bands at 27 k-points) and 16 s (bands at 87 k-points) on 16 vCPUs (AMD EPYC).", "r²SCAN single point with band energies (22 atoms, 40 k-points, bands at 10 k-points): 24 s on 4 vCPUs (AMD EPYC).", "Together these used 23 vCPU-minutes."]}}